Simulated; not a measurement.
{"formula": "Nb3CoN", "space_group": "Cmcm", "property": "magnetocrystalline anisotropy and orbital moments", "method": {"name": "r²SCAN with spin–orbit coupling, in the projected form, by second variation, summed by tetrahedra", "program": "dft", "known_error": "On 20 ferromagnetic metals in our tests, given their measured structures and orders, it had the measured easy direction for 16 and the anisotropy constant within a factor of two for 10, but another order can reverse its sign. r²SCAN has no unique form for spins that can tilt. On 60 random magnets with small cells, in the DFT code but with smearing, older PAW data and coarser k-meshes, the spin–orbit part in its multicollinear form, which we trust less, differed from the projected form's by a median of 21%, and had the other sign for 6. In the projected form, second variation came within 10% of self-consistent runs for 56 of the 58 of those that had both."}, "notes": ["The anisotropy is for 0 K, and includes the dipolar energy. We haven't tested the orbital moments against measurements.", "An element's sites are numbered as they come in the structure.", "The remaining notes are on the crystal's structure and ground state.", "r²SCAN can give a metal moments that are too large, or that the real one lacks, and can choose the wrong order."], "values": {"anisotropy_constant_MJ_per_m3": 0.51, "anisotropy_energy_meV_per_magnetic_atom": 0.22, "easy_axis": "a", "hard_axis": "c", "direction_is_clear_of_the_k_point_error": true, "orbital_moments_μB": {"spins along a": {"Nb1": -0.001, "Co": 0.072}, "spins along b": {"Nb1": 0.007, "Co": 0.07}}}, "structure": {"cell": {"a": 3.146, "b": 10.651, "c": 8.308}, "sites": [["Nb", "4c", 0, 0.0566, 0.25], ["Nb", "8f", 0, 0.3649, 0.0552], ["Co", "4c", 0, 0.7444, 0.25], ["N", "4a", 0, 0, 0]], "relaxed_in": "r²SCAN", "starting_structure": "a calculated one from the Alexandria database"}, "ground_state": {"method": "r²SCAN", "program": "dft", "energy_above_hull_meV_per_atom": 52, "magnetic_order": "antiferromagnetic"}, "notes_on_the_results": {"notes": ["In the calculated order, spins are parallel out to 4.44 Å, and opposed in all of the Co–Co pairs at 5.55 Å and in none at 6.29 Å. The real crystal's pattern can be another.", "Spin–orbit coupling is added to the collinear state by second variation. In r²SCAN the spin moments within atomic spheres are Nb2 ±0.08, Co ±1.46 μB.", "The easiest direction is a. Spins along b cost 0.221 meV per magnetic atom more, and along c, the hardest, 0.339. The barrier between the first two is K = 0.51 MJ/m³, to within about 0.03 from the k-points and how they are summed.", "In meV per magnetic atom, the energy along b less that along a is made of +0.196 from spin–orbit coupling in second variation with smearing, +0.001 from removing the smearing and +0.024 from the dipolar fields between the atoms (without a sample's shape). Half the change in each element's spin–orbit energy is Nb +0.143, Co +0.055, N +0.000. That splits what two elements cause together equally between them, and would add up to the first part if second order were exact.", "Orbital moments are means over a site's atoms, projected on orthogonalised (Löwdin) atomic orbitals, in second variation, and positive where parallel to the atom's spin.", "The dipolar part is summed over the spin density of the run without spin–orbit coupling. It leaves out each atom's field on itself, taking an atom to be all the points that lie nearest to it.", "In its projected form, r²SCAN sees the spin density only along the direction that is being tested, so a tilt of the spins away from that direction has no exchange field.", "The finest k-mesh has 1,296 points. The directions' energies are summed on it by tetrahedra, which have no smearing but converge more slowly with the k-mesh. The density, the spin and orbital moments and the elements' shares have a Gaussian smearing of 0.1 eV. The PAW data and the cutoff, of 561 eV, are the defaults of the DFT code."]}, "run_times": {"this_property": ["r²SCAN single point (20 atoms, 162 k-points, spin-polarised): 55 s on 8 vCPUs (Intel Xeon).", "NumPy and SciPy, dipolar sum over the spin density: 15 s on 8 vCPUs (Intel Xeon).", "r²SCAN single point with force-theorem magnetic anisotropy, continued from the converged state (20 atoms, 162 k-points, 1,296-point k-mesh for the non-self-consistent bands, spin-polarised): 14 min on 8 vCPUs (Intel Xeon).", "Together these used 2.0 vCPU-hours."]}}